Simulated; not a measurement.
{"formula": "KSi", "space_group": "P-43n", "property": "refractive index and optical absorption", "method": {"name": "r²SCAN by independent particles, moved to HSE06's gap, without excitons, local fields, phonons or spin–orbit coupling", "program": "dft", "known_error": "In our tests on 54 crystals with direct gaps over 1.2 eV, it missed the refractive index measured below the gap by 3% on average, while Abbe numbers were about a quarter too high, and absorption near the edge was often only half the measured."}, "notes": ["The onsets share the error of HSE06's gap. In our tests on 150 semiconductors to which it gave 1 to 4 eV, HSE06 missed the measured gap by 0.3 eV on average, and was up to about 1 eV too narrow in ionic ones.", "The remaining notes are on the crystal's structure and ground state.", "The gap in r²SCAN is typically 20 to 30% too narrow, by our tests."], "caution": "Some of these results are doubtful; see the notes after them.", "structure": {"cell": {"a": 12.621}, "sites": [["K", "8e", 0.1663, 0.1663, 0.1663], ["K", "24i", 0.0658, 0.1407, 0.6634], ["Si", "8e", 0.4324, 0.4324, 0.4324], ["Si", "24i", 0.0623, 0.4269, 0.6831]], "relaxed_in": "r²SCAN", "starting_structure": "a measured one from the Crystallography Open Database"}, "values": {"refractive_index_at_long_wavelengths": 2.6, "electronic_permittivity": 6.74, "refractive_index_at_589_nm": 3.15, "abbe_number": null, "onset_of_direct_absorption_at_1_per_μm_eV": 1.85, "onset_above_band_gap_eV": 0.03, "onset_of_direct_absorption_at_10_per_μm_eV": 2.49, "direct_absorption_at_589_nm_per_μm": 3.8, "efficiency_of_an_ideal_solar_cell_0.5_μm_thick_by_direct_absorption_percent": 25.1}, "ground_state": {"method": "r²SCAN", "program": "dft", "energy_above_hull_meV_per_atom": 0, "magnetic_order": "none"}, "notes_on_the_results": {"notes": ["Every transition is moved up by 0.22 eV, which makes the least direct gap 1.83 eV, as in HSE06. That is also its band gap, to within 0.02 eV.", "The transition across r²SCAN's least direct gap, at X, is weak: its Kane energy 2|p|²/m is 0.22 eV, as a mean over polarisations. Several states lie at each end, and the Kane energy is summed over those at one end. The first transition at that point whose mean Kane energy is 1 eV or more lies 0.92 eV higher.", "Up to 9 eV, the mean ε₂, smoothed by 0.1 eV, has peaks of 13 at 3.4 eV and 13 at 4.2 eV.", "Light of 589 nm lies above the direct gap, so the index there is the real part of a complex one, which we haven't tested and which can change fast with the wavelength. The index rises by 0.4679 from 656 to 486 nm, for an Abbe number of 4.6, which doesn't count, since the crystal absorbs at or near those wavelengths.", "Sunlight (AM1.5G) offers 19.1 mA/cm² above the band gap of 1.82 eV, of which a film 500 nm thick on a mirror, with no reflection at its front, absorbs 17.9. With only the radiative loss of a perfect absorber with that gap, a film's efficiency would be 25.1%."]}, "run_times": {"this_property": ["HSE06 single point with band energies (64 atoms, 4 k-points, bands at 2 k-points): 41 s on 32 vCPUs (AMD EPYC).", "r²SCAN single point with independent-particle optics (64 atoms, 3×3×3 k-mesh, 554 bands, k·p interpolation between the k-points): 2.0 min on 16 vCPUs (AMD EPYC).", "r²SCAN single point with independent-particle optics (64 atoms, 3×3×3 k-mesh, 1 k-point for the optics, 121 empty bands): 72 s on 16 vCPUs (AMD EPYC).", "Together these used 73 vCPU-minutes."]}}